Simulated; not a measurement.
{"formula": "Tl2HgNpBr6", "space_group": "R3", "property": "orbital make-up of the electronic states", "method": {"name": "r²SCAN+U (U = 1 eV on Np), with Löwdin's projections of the states", "program": "dft", "known_error": "We haven't tested it with a U on an f shell, and without a U another choice of orbitals often changes a share by 10 to 60% of itself, and typically moves a centre by 0.1 eV, or by 0.3 for an early metal's d and 0.7 for a metal's p."}, "notes": ["The DFT code projects the states on free atoms' orbitals, made orthogonal by Löwdin's method, and our own script averages over energy, so counts and shares are approximate.", "A shell's centre is the mean energy of the middle 80% of its filled states, over all its element's atoms, and its marks are the means around their 10% and 90% points. Its count includes its share of the bonds, so a formally empty shell has one too.", "Energies are from the valence-band top, and states are counted down to −12 eV, or −17 for Tl 6s, Tl 6p, Hg 5d, Np 6d and Br 4p. A shell may have gaps between its marks, so its centre is a mean and needn't be a level. Weight in a distant band can pull a mark far out, and the centre too.", "The U lowers the filled states of the shell that it acts on and raises the empty ones, so these figures depend on its size.", "In reality the 5f states of Np are much changed by spin–orbit coupling and by correlation, which are left out, so their figures are only a rough guide.", "The shares of the highest filled and the lowest empty state are means over any states that are degenerate with them. Those within 0.3 eV can differ, since a flatter band nearby can outweigh that state.", "The d shell of Np is wide enough to take in part of the neighbours' states, so its weight in the filled states can be too high.", "These states are calculated without spin–orbit coupling, which would split Br 4p, Hg 5d and Tl 6p.", "The remaining notes are on the crystal's structure and ground state.", "The ground state's moments on neptunium are the spins alone, without the orbital moments that spin–orbit coupling brings. The real moments on neptunium, and their order, may be quite different, or they may vanish.", "r²SCAN+U can choose the wrong magnetic order, or give one to a crystal that really has none."], "caution": "Some of these results are doubtful; see the notes after them.", "structure": {"cell": {"a": 7.972, "c": 23.246}, "sites": [["Tl", "3a", 0, 0, 0], ["Tl", "3a", 0, 0, 0.4694], ["Hg", "3a", 0, 0, 0.1515], ["Np", "3a", 0, 0, 0.6482], ["Br", "9b", 0.0542, 0.7498, 0.5775], ["Br", "9b", 0.0738, 0.3606, 0.3829]], "relaxed_in": "r²SCAN+U (U = 1 eV on Np)", "starting_structure": "a calculated one from the Alexandria database"}, "values": {"filled_shells": {"Tl 6s": {"electrons_per_atom": 2.0, "centre_eV": -3.56, "lower_mark_eV": -4.7, "upper_mark_eV": -0.6}, "Tl 6p": {"electrons_per_atom": 0.8, "centre_eV": null, "lower_mark_eV": null, "upper_mark_eV": -1.0}, "Hg 5d": {"electrons_per_atom": 10.0, "centre_eV": -3.98, "lower_mark_eV": -4.1, "upper_mark_eV": -3.9}, "Np 6d": {"electrons_per_atom": 2.2, "centre_eV": null, "lower_mark_eV": null, "upper_mark_eV": -1.6}, "Np 5f": {"electrons_per_atom": 3.8, "centre_eV": -1.43, "lower_mark_eV": -2.1, "upper_mark_eV": -0.7}, "Br 4p": {"electrons_per_atom": 5.3, "centre_eV": -1.72, "lower_mark_eV": -3.0, "upper_mark_eV": -0.8}}, "shares_within_0.3_eV_of_the_valence_band_top_percent": {"Br 4p": 29, "Tl 6s": 5, "Np 5f": 3, "Tl 6p": 2, "Np 6d": 1, "the rest": 59}, "shares_within_0.3_eV_of_the_conduction_band_bottom_percent": {"Np 5f": 83, "Br 4p": 15, "Tl 6p": 1, "the rest": 1}, "shares_of_the_highest_filled_state_percent": {"Br 4p": 39, "Tl 6s": 14, "Np 5f": 5, "Np 6d": 2, "the rest": 40}, "shares_of_the_lowest_empty_state_percent": {"Np 5f": 84, "Br 4p": 13, "Tl 6p": 1, "the rest": 1}, "other_spins_edge_below_the_valence_band_top_eV": 0.06, "other_spins_edge_above_the_conduction_band_bottom_eV": 0.78, "top_and_bottom_have_opposite_spins": false}, "ground_state": {"method": "r²SCAN+U", "program": "dft", "energy_above_hull_meV_per_atom": 125, "magnetic_order": "ferromagnetic", "kind_of_order_is_decided_in_this_method": false}, "notes_on_the_results": {"notes": ["Part of Tl 6p lies far down, among the s bands, which pull its lower mark down to −13.9 eV, and can pull its centre too, which comes out at −3.58 eV, so neither is given as a value.", "Part of Np 6d lies far down, among the s bands, which pull its lower mark down to −14.0 eV, and can pull its centre too, which comes out at −4.05 eV, so neither is given as a value.", "The rest of the states lies in shells that aren't named, such as most elements' outer s, or in no orbital, as between the atoms. At the valence-band top it is so large that the named shells are a poor description. Most metals' empty p shells aren't projected on, so their neighbours' counts and shares take in part of that weight.", "The remaining notes are on the crystal's structure and ground state.", "The crystal's relaxation moved far from the starting structure.", "The magnetic order is undecided, since the lowest states are too close to rank with confidence. The spins lie 8.0 Å or more apart and hardly couple, so they would be paramagnetic at all but the lowest temperatures.", "The gap depends on the order: in r²SCAN+U and on the same k-points, another state, with opposed spins and no net moment, has a gap that is 0.05 eV wider.", "The electrons with a U may settle in several states, and this is the lowest that a search found in this cell."]}, "run_times": {"this_property": ["r²SCAN+U single point with density of states (10 atoms, 4×4×4 k-mesh, 9×9×9 k-mesh for the density of states, spin-polarised): 1.8 min on 16 vCPUs (Intel Xeon)."]}}